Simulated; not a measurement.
{"material": "amorphous SiO₂/largely crystalline HfO₂ with an oxide layer of 75% Pa and 25% V", "family": "dipole layers between amorphous silica and largely crystalline hafnia", "design": {"dopant": "V", "codopant": "Pa", "share": 75}, "added_cations_1e14_per_cm2": {"Pa": 5.44, "V": 1.81}, "method": "Learned potentials made this structure. NEP89 quenched the two films, and PET-MAD relaxed them, and then, with every mass set to 25 u, melted the middle of the stack at 5000 K, held it at 3200 K for 4.5 ps, cooled it to 1400 K in 9 ps and then to 100 K, and relaxed it. r²SCAN at 500 eV (PAW, Γ point, dipole correction) then relaxed it for up to 12 steps, towards 0.12 eV/Å. Atoms tagged 0 stayed where the potentials put them, and those tagged 2 moved as one body. The undoped stacks' and crystalline oxides' values were calculated beforehand in the DFT code, with the same PAW files. A threshold shift is the vacuum step of a blank, which is the same stack with a layer of HfO₂, less this stack's.", "check_against_measurements": "This method missed its check: for six elements, differences between mean shifts were 0.32 V off, where 0.25 was allowed and predicting no change gives 0.44. That supports a large change's direction, and not its size. The other quantities are unchecked. No measured shift was compared for Pa. No measured shift was compared for V.", "limits": "There is no silicon channel, gate metal or fixed charge, and the layer was put at the interface by hand. The potentials have no explicit long-range electrostatics. PET-MAD's energies favour large dipoles more than r²SCAN's do, so it probably exaggerates differences between layers. The slab's free faces can set its gap. The melt's height is fixed by an assumed volume for each oxide, which the added thickness mostly repeats.", "note": "This is one small glass. Its step scatters from glass to glass by 0.6 to 1.2 V, depending on the layer, so only the mean of many is a prediction. A state's shares are as the DFT code divides it among the atoms, and another division would give other shares.", "zero_of_the_shifts": "The blank only adds HfO₂ to HfO₂, which should shift nothing, yet its vacuum step lies 0.26 ± 0.05 V from that of the stack with no layer, for an unknown cause. So the zero of these shifts is unsure by about that much, and those from the blank were mostly more negative than the measured ones.", "threshold_shift_of_all_cells_V": {"mean": -0.267, "standard_error": 0.06, "cells": 127, "mean_from_the_stack_with_no_layer": -0.001}, "r2SCAN": {"vacuum_step_hafnia_less_silica_eV": -1.544, "slab_gap_eV": 2.48, "highest_filled_state_shares": {"O": 0.95, "Si": 0.0, "Hf": 0.04, "Pa": 0.0, "V": 0.0}, "lowest_empty_state_shares": {"O": 0.22, "Si": 0.01, "Hf": 0.0, "Pa": 0.22, "V": 0.55}, "threshold_shift_V": 0.116, "largest_force_left_eV_per_angstrom": 0.101, "dopants": {"Pa": {"effective_coordination_number": 5.59, "oxygen_bond_angstrom": 2.191, "share_of_its_oxygens_on_Si": 0.24, "share_of_its_oxygens_on_Hf": 0.72}, "V": {"effective_coordination_number": 4.11, "oxygen_bond_angstrom": 1.74, "share_of_its_oxygens_on_Si": 0.12, "share_of_its_oxygens_on_Hf": 0.38}}, "Si_O_Si_bridges": 40, "oxygens_on_one_Si": 16, "O_O_bonds": 0}, "structure_from_the_learned_potentials": {"cell_angstrom": [10.5, 10.5, 30.0], "elements": "O Si Si Si O O O Si O O O Si Si O Si O Si Si Si O Si O O Si O O O Si Si O O O O O Si O O Si O O Si O O O O Si O O Si O O O O Si O Si O O O Si Si O O Si O O O O O O O O O O O O O O O Hf O O O Hf O O O Hf O O Hf O Hf O O O O Hf O O O Hf O O Hf O O Hf Hf Hf O O O Hf O Hf O O O O O Hf Hf Hf Hf O O O Hf Hf O O Hf O O O Hf Hf Hf O Hf O O O O Pa O V O O O O O O O V O O O O O Pa Pa O O Pa O Pa O Pa O O", "tags": "0011110000011011100100011010011000111010011111001101010011111000110111101221211111121212122121112112222112212112212122121212211112221222112122211111111111111111111111111111", "positions_angstrom": [[3.377, 3.662, 5.971], [4.443, 4.417, 6.955], [7.26, 6.641, 9.095], [5.007, 1.18, 14.926], [5.379, 3.524, 10.737], [9.986, 6.81, 11.805], [4.053, 10.207, 8.42], [3.452, 9.07, 7.417], [10.32, 10.194, 5.784], [0.429, 7.787, 7.068], [9.6, 4.135, 7.282], [3.082, 9.054, 12.155], [3.859, 0.341, 9.901], [0.727, 4.237, 5.327], [6.092, 4.851, 11.354], [4.681, 9.234, 12.561], [9.722, 7.888, 10.638], [1.226, 7.245, 8.416], [0.24, 4.218, 8.401], [3.367, 1.882, 9.815], [5.361, 7.169, 6.899], [0.87, 9.965, 8.239], [9.397, 2.346, 5.294], [8.637, 0.025, 11.066], [0.601, 1.372, 10.153], [4.699, 8.564, 6.512], [5.644, 1.001, 13.438], [9.644, 3.925, 5.695], [10.428, 0.563, 8.914], [7.606, 9.853, 14.864], [8.967, 10.488, 9.445], [4.219, 6.012, 6.832], [7.773, 5.666, 7.927], [6.551, 6.678, 5.907], [0.864, 3.549, 13.779], [2.664, 3.808, 16.506], [10.148, 3.703, 9.839], [0.819, 9.331, 6.739], [2.955, 9.734, 10.674], [2.749, 7.837, 8.254], [1.814, 3.294, 6.174], [8.407, 7.639, 9.687], [8.9, 1.601, 11.41], [10.136, 7.126, 18.955], [9.278, 9.921, 17.022], [3.969, 4.17, 15.637], [6.019, 4.172, 6.562], [0.948, 5.666, 8.512], [5.716, 10.452, 12.177], [5.227, 0.517, 10.745], [9.992, 1.498, 7.661], [9.636, 9.291, 11.498], [1.41, 1.772, 5.763], [3.913, 3.408, 9.984], [2.364, 9.515, 6.288], [7.235, 5.285, 6.417], [1.998, 9.819, 13.045], [4.858, 2.797, 15.259], [0.561, 7.872, 9.745], [10.21, 2.504, 10.972], [7.614, 5.263, 13.855], [4.112, 3.984, 8.479], [5.928, 7.349, 8.427], [10.37, 1.303, 6.08], [6.976, 5.614, 10.275], [0.079, 3.606, 15.266], [1.483, 3.366, 7.772], [7.258, 10.096, 11.813], [5.012, 5.901, 11.881], [6.006, 8.37, 16.084], [2.905, 4.274, 10.922], [8.346, 4.826, 5.301], [0.216, 9.706, 19.121], [3.429, 5.352, 22.889], [10.428, 0.102, 22.886], [7.097, 6.403, 19.096], [6.927, 7.88, 22.699], [4.7, 7.621, 18.419], [2.13, 7.094, 18.357], [9.45, 5.161, 16.049], [9.164, 8.201, 14.306], [1.655, 6.602, 20.962], [0.077, 4.645, 20.363], [10.429, 3.878, 24.274], [8.268, 3.834, 20.348], [8.677, 2.585, 24.646], [5.162, 1.375, 21.034], [1.678, 1.215, 23.168], [4.472, 9.407, 20.149], [5.177, 7.837, 24.654], [3.429, 3.877, 24.271], [1.77, 3.174, 19.103], [5.18, 1.214, 23.168], [4.431, 1.011, 18.49], [1.454, 1.365, 21.035], [10.156, 0.373, 14.422], [3.427, 2.626, 22.685], [1.025, 2.832, 17.232], [1.452, 8.935, 15.423], [1.682, 5.025, 24.705], [3.428, 0.099, 22.883], [8.678, 6.47, 23.186], [1.677, 2.584, 24.639], [1.996, 9.085, 20.72], [0.053, 8.217, 20.618], [8.678, 10.281, 24.702], [10.429, 5.354, 22.893], [7.076, 7.916, 20.496], [10.427, 9.134, 24.281], [1.767, 0.479, 14.692], [8.454, 1.864, 15.935], [5.178, 2.584, 24.64], [10.421, 2.63, 22.687], [8.834, 0.087, 19.086], [5.179, 5.024, 24.704], [10.459, 2.646, 20.447], [10.419, 7.881, 22.7], [8.676, 7.838, 24.661], [3.724, 0.279, 15.177], [6.927, 2.628, 22.686], [5.97, 0.852, 16.217], [8.678, 1.218, 23.171], [1.647, 5.279, 19.245], [5.18, 6.466, 23.182], [6.93, 3.877, 24.274], [7.355, 1.518, 18.51], [5.296, 6.925, 21.048], [0.342, 6.649, 15.806], [5.267, 5.677, 18.478], [3.428, 9.133, 24.278], [6.93, 5.353, 22.891], [1.679, 10.28, 24.699], [8.964, 5.462, 19.3], [5.177, 10.28, 24.7], [1.676, 7.838, 24.653], [8.68, 5.026, 24.706], [3.193, 5.523, 12.473], [3.482, 7.586, 20.349], [6.928, 9.132, 24.28], [8.759, 9.204, 20.663], [1.678, 6.467, 23.182], [6.929, 0.1, 22.886], [3.426, 7.878, 22.697], [0.144, 4.801, 17.76], [7.101, 4.461, 12.575], [5.129, 9.633, 17.694], [8.228, 6.956, 16.337], [7.444, 7.924, 15.218], [3.658, 5.434, 19.602], [8.2, 4.432, 17.614], [1.962, 2.386, 14.012], [6.886, 6.74, 14.042], [6.992, 9.375, 18.925], [2.838, 9.601, 17.95], [7.494, 4.366, 15.208], [8.894, 0.232, 15.515], [3.835, 4.989, 14.276], [10.037, 1.872, 18.65], [2.613, 7.467, 12.322], [1.346, 5.098, 13.44], [5.85, 3.702, 18.803], [0.301, 7.283, 13.718], [6.854, 2.911, 16.89], [9.218, 5.542, 13.977], [8.687, 6.686, 21.051], [2.953, 0.361, 19.864], [5.043, 4.934, 16.634], [6.717, 2.516, 20.429], [8.746, 1.329, 20.909], [0.942, 8.517, 17.329], [0.12, 3.127, 12.389], [1.307, 1.024, 16.606]]}, "structure_after_r2SCAN": {"cell_angstrom": [10.5, 10.5, 30.0], "elements": "O Si Si Si O O O Si O O O Si Si O Si O Si Si Si O Si O O Si O O O Si Si O O O O O Si O O Si O O Si O O O O Si O O Si O O O O Si O Si O O O Si Si O O Si O O O O O O O O O O O O O O O Hf O O O Hf O O O Hf O O Hf O Hf O O O O Hf O O O Hf O O Hf O O Hf Hf Hf O O O Hf O Hf O O O O O Hf Hf Hf Hf O O O Hf Hf O O Hf O O O Hf Hf Hf O Hf O O O O Pa O V O O O O O O O V O O O O O Pa Pa O O Pa O Pa O Pa O O", "tags": "0011110000011011100100011010011000111010011111001101010011111000110111101221211111121212122121112112222112212112212122121212211112221222112122211111111111111111111111111111", "positions_angstrom": [[3.377, 3.662, 5.971], [4.443, 4.417, 6.955], [7.249, 6.627, 9.096], [5.01, 1.002, 14.849], [5.402, 3.417, 10.676], [10.024, 6.812, 11.831], [4.053, 10.207, 8.42], [3.452, 9.07, 7.417], [10.32, 10.194, 5.784], [0.429, 7.787, 7.068], [9.6, 4.135, 7.282], [3.085, 8.92, 12.069], [3.819, 0.313, 9.89], [0.727, 4.237, 5.327], [6.138, 4.715, 11.316], [4.681, 9.105, 12.465], [9.723, 7.874, 10.645], [1.226, 7.245, 8.416], [0.24, 4.218, 8.401], [3.326, 1.848, 9.792], [5.361, 7.169, 6.899], [0.87, 9.965, 8.239], [9.397, 2.346, 5.294], [8.619, -0.012, 11.014], [0.584, 1.356, 10.167], [4.699, 8.564, 6.512], [5.654, 0.863, 13.371], [9.644, 3.925, 5.695], [10.428, 0.563, 8.914], [7.614, 9.683, 14.735], [8.968, 10.463, 9.408], [4.219, 6.012, 6.832], [7.773, 5.666, 7.927], [6.551, 6.678, 5.907], [0.876, 3.428, 13.742], [2.686, 3.588, 16.462], [10.132, 3.691, 9.831], [0.819, 9.331, 6.739], [2.924, 9.678, 10.636], [2.749, 7.837, 8.254], [1.814, 3.294, 6.174], [8.398, 7.601, 9.723], [8.849, 1.57, 11.369], [10.284, 6.813, 18.894], [9.323, 9.698, 16.884], [3.99, 3.979, 15.613], [6.019, 4.172, 6.562], [0.948, 5.666, 8.512], [5.708, 10.337, 12.1], [5.185, 0.48, 10.727], [9.992, 1.498, 7.661], [9.634, 9.284, 11.479], [1.41, 1.772, 5.763], [3.92, 3.352, 9.955], [2.364, 9.515, 6.288], [7.235, 5.285, 6.417], [1.973, 9.616, 12.981], [4.873, 2.621, 15.183], [0.555, 7.862, 9.746], [10.162, 2.482, 10.95], [7.696, 5.054, 13.762], [4.112, 3.984, 8.479], [5.928, 7.349, 8.427], [10.37, 1.303, 6.08], [6.927, 5.586, 10.25], [0.102, 3.428, 15.224], [1.483, 3.366, 7.772], [7.237, 9.995, 11.704], [5.074, 5.706, 11.976], [6.001, 8.225, 15.924], [2.927, 4.199, 10.925], [8.346, 4.826, 5.301], [0.247, 9.428, 18.978], [3.462, 5.113, 22.771], [10.461, -0.138, 22.768], [7.168, 6.187, 18.999], [6.96, 7.64, 22.581], [4.787, 7.368, 18.346], [2.226, 6.889, 18.245], [9.469, 4.992, 16.005], [9.179, 8.004, 14.289], [1.697, 6.392, 20.86], [0.138, 4.406, 20.285], [10.462, 3.639, 24.156], [8.369, 3.561, 20.282], [8.71, 2.345, 24.528], [5.161, 1.14, 20.957], [1.711, 0.975, 23.05], [4.617, 9.134, 20.112], [5.21, 7.597, 24.536], [3.462, 3.637, 24.153], [1.791, 2.96, 19.014], [5.213, 0.974, 23.05], [4.585, 0.735, 18.449], [1.533, 1.116, 20.922], [10.165, 0.226, 14.276], [3.46, 2.386, 22.567], [1.026, 2.588, 17.164], [1.435, 8.746, 15.307], [1.715, 4.785, 24.587], [3.461, -0.141, 22.765], [8.711, 6.231, 23.068], [1.71, 2.345, 24.521], [2.08, 8.874, 20.564], [0.12, 7.983, 20.519], [8.712, 10.042, 24.584], [10.462, 5.115, 22.775], [7.096, 7.699, 20.375], [10.46, 8.894, 24.163], [1.755, 0.33, 14.581], [8.46, 1.644, 15.853], [5.211, 2.344, 24.522], [10.454, 2.39, 22.569], [8.884, -0.176, 18.923], [5.212, 4.784, 24.586], [10.52, 2.409, 20.345], [10.452, 7.641, 22.582], [8.709, 7.598, 24.543], [3.718, 0.114, 15.076], [6.96, 2.388, 22.568], [5.992, 0.679, 16.121], [8.711, 0.978, 23.053], [1.648, 5.082, 19.128], [5.214, 6.226, 23.064], [6.963, 3.637, 24.156], [7.426, 1.324, 18.397], [5.34, 6.609, 20.912], [0.339, 6.517, 15.814], [5.322, 5.428, 18.478], [3.461, 8.893, 24.16], [6.963, 5.113, 22.773], [1.712, 10.04, 24.581], [8.995, 5.205, 19.25], [5.21, 10.04, 24.582], [1.709, 7.598, 24.535], [8.713, 4.786, 24.588], [3.234, 5.404, 12.472], [3.524, 7.333, 20.226], [6.962, 8.892, 24.162], [8.803, 8.944, 20.503], [1.712, 6.227, 23.064], [6.962, -0.14, 22.768], [3.459, 7.638, 22.579], [0.152, 4.554, 17.67], [7.224, 4.27, 12.453], [5.168, 9.389, 17.57], [8.177, 6.753, 16.271], [7.468, 7.72, 15.109], [3.655, 5.193, 19.502], [8.215, 4.204, 17.52], [1.965, 2.239, 13.903], [6.94, 6.524, 13.941], [7.031, 9.158, 18.778], [2.965, 9.375, 17.902], [7.54, 4.143, 15.104], [8.917, 0.027, 15.388], [3.847, 4.861, 14.302], [10.092, 1.625, 18.548], [2.654, 7.324, 12.236], [1.378, 4.987, 13.462], [5.967, 3.464, 18.786], [0.371, 7.165, 13.72], [6.858, 2.719, 16.766], [9.286, 5.387, 13.933], [8.717, 6.456, 20.945], [3.202, 0.164, 19.964], [5.104, 4.659, 16.637], [6.821, 2.211, 20.308], [8.774, 1.06, 20.783], [1.071, 8.342, 17.264], [0.076, 3.079, 12.376], [1.323, 0.79, 16.5]]}, "run_times": ["melt and quench of 2 cells with the learned potential PET-MAD, 64 runs (172 atoms): 1,989 to 6,439 s each on 4 vCPUs (AMD EPYC, Intel Xeon).", "r²SCAN relaxation, 128 runs (172 atoms): 423 to 2,079 s each on 16 vCPUs (AMD EPYC, Intel Xeon).", "HSE06 single point, 4 runs (172 atoms): 623 to 1,666 s each on 16 vCPUs (AMD EPYC, Intel Xeon)."]}